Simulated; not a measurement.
{"formula": "Sc2MgMnC", "space_group": "P4/mmm", "property": "magnetic ground state among collinear orders", "method": {"name": "r²SCAN", "program": "dft", "known_error": "On metals of V to Ni other than oxides and halides in our tests, it told rightly whether a magnet has a net moment or is an antiferromagnet in 82 of 96, made strong magnets' net moments 14% too large on average, and gave moments to 13 of 22 that have no magnetic order. Its competing phases and elements may have used any of our builds. Put on one zero, their energies agreed within 0.13 meV per atom in nine of ten, but about one magnetic run in fifty ended in another state."}, "notes": ["The moments are spins alone, and a site's is that within a sphere whose radius is about 0.4 of its atom's shortest bond.", "Plain r²SCAN's moments in the antiferromagnetic metals that we tested were about right where the measured ones are large, but 1 to 2 μB too high where those are about 2 μB or less. Plain r²SCAN also gives moments, small or large, to many metals that have no magnetic order."], "caution": "Some of these results are doubtful; see the notes after them.", "structure": {"cell": {"a": 4.616, "c": 3.992}, "sites": [["Sc", "2e", 0, 0.5, 0.5], ["Mg", "1a", 0, 0, 0], ["Mn", "1c", 0.5, 0.5, 0], ["C", "1d", 0.5, 0.5, 0.5]], "relaxed_in": "r²SCAN", "starting_structure": "a calculated one from the Alexandria database"}, "values": {"magnetic_order": "antiferromagnetic", "kind_of_order_is_decided_in_this_method": true, "net_moment_μB_per_formula_unit": 0.0, "site_moments_μB": {"Mg": [0.09, -0.09], "Mn": [2.97, -2.97]}, "list_of_orders": [{"order": "the ground state's order (spins opposed in all of the Mn–Mn pairs at 4.04 Å and none at 4.62 Å)", "energy_meV_per_magnetic_atom": -255}, {"order": "spins opposed in all of the Mn–Mn pairs at 4.04 Å and all at 4.62 Å", "energy_meV_per_magnetic_atom": -205}, {"order": "spins opposed in all of the Mn–Mn pairs at 4.04 Å and half at 4.62 Å", "energy_meV_per_magnetic_atom": -142}, {"order": "parallel spins", "energy_meV_per_magnetic_atom": 0}]}, "ground_state": {"method": "r²SCAN", "program": "dft", "energy_above_hull_meV_per_atom": 23}, "notes_on_the_results": {"notes": ["By their coarse meshes of k-points, the list's energies can be several meV off.", "Spins are opposed in all of the Mn–Mn pairs at 3.99 Å and in none at 4.62 Å. The spins form alternating (001) layers, 4.0 Å apart.", "This is the lowest state found from six collinear starts. The list's distances and energies, per Mn, are from rougher runs with fewer k-points, on the structure relaxed from parallel spins. With the two compared states relaxed and with the full k-points, this state lies 261 meV per Mn below parallel spins. The list leaves out further states, from +32 up."]}}